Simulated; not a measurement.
{"material": "amorphous Ga₂O₃ on Ge", "family": "amorphous insulators on silicon, germanium and other cubic channels", "design": {"channel": "Ge", "host": "Ga", "guest": null, "share": 0.3, "nitrogen": 0}, "what": "one periodic stack of amorphous Ga₂O₃ and Ge(001), with two interfaces", "formula": "Ga60Ge88O106", "method": "A stack is periodic, with two abrupt interfaces on Ge(001), and has no native oxide, interlayer, hydrogen or fixed charge. The insulator has just enough extra anions to take the electrons of the faces' cut bonds. The insulator was melted and quenched between the faces by the learned potential PET-MAD, with every mass set to 25 u, under restraints that keep the channel whole, its back bonds free of anions, the anions apart and the film unpolarised. Then r²SCAN relaxed it for up to about eight steps at one k-point, with the channel's inner planes held, and lined up the two sides by the potentials at their atoms. The insulator's edges are medians over 6 cells of the glass alone, which PET-MAD quenched and r²SCAN relaxed. They are from PBE0 with 1/ε∞ of exact exchange, in one snapshot of PET-MAD's zero-point and 300 K vibrations. The channel's edges are HSE06's at r²SCAN's lattice, with the valence edge raised as spin–orbit coupling raises r²SCAN's. The code is our DFT code, but for the channel's lattice and spin–orbit shift and the glass's ε∞, which are VASP's.", "check_against_measurements": {"summary": "This method failed its check, against internal photoemission from one group on 12 channels and photoemission from seven groups on silicon. Between channels, a change in the insulator's conduction edge over the channel's valence edge was 0.68 eV off (root mean square), where 0.5 was allowed and predicting no change gives 0.70. A change of insulator was 0.69 eV off for electrons, against 0.64, and 0.87 for holes, against 0.92. Without silica, both were about twice as far off as predicting no change. Against internal photoemission, the conduction edges of insulators other than silica lay 0.5 eV too low on silicon, on average, and 0.5 eV too high on germanium. Barriers for holes were 0.7 eV too high on average, and Al₂O₃'s and HfO₂'s on silicon 0.9 to 2.3 eV too high. Nine of the alloy channels weren't compared, SiGe among them. The channel's gap, which the barrier for electrons subtracts, is unchecked, as are the density, the permittivity and the bonds.", "properties": {}}, "caveats": ["The potential feels no long-range field, and it sets where the ions near the interface end up, and so the interface's dipole. Melting eight pairs again in r²SCAN moved their mean barriers by up to 0.7 eV, and the standard errors leave that out.", "A stack has a gap if r²SCAN gives it over 0.3 eV at its one k-point. The others are averaged in, and the mean is unsound if they are the majority.", "By our own rule, a cell is partly crystallised if its cations' strongest Bragg peak is over half a perfect crystal's. Glassy ones have 0.15 to 0.4 of it, and some lie between.", "The hybrid's gaps of these glasses can miss those of real films by about 2 eV either way. Silica's is 9.9 eV against a measured 8.9 (Afanas'ev and Stesmans, 2000)."], "this_stack": {"electron_barrier_ev": 0.151, "hole_barrier_ev": 3.917, "r2scan_gap_at_one_k_point_ev": 0.522}, "mean_of_all_stacks": {"electron_barrier_ev": 0.398, "hole_barrier_ev": 3.67, "percent_with_a_gap": 70.0}, "partly_crystallised": false, "strongest_bragg_peak_of_the_cations": 0.201, "mean_atom_of_the_channel_faces": {"bonds_to_insulator_anions": 2.0, "bonds_to_insulator_cations": 0.0, "bonds_along_the_face": 0.0, "share_with_under_four_bonds": 0.0}, "largest_force_left_ev_angstrom": 0.076, "quench_ps": 13.8, "structure_from_learned_potential": {"lattice_angstrom": [[11.361, 0.0, 0.0], [0.0, 11.361, 0.0], [0.0, 0.0, 33.35]], "sites_fractional": [["Ge", 0.9914, 0.9762, 0.4227], ["Ge", 0.2832, 0.2595, 0.4265], ["Ge", 0.02, 0.5162, 0.4335], ["Ge", 0.2503, 0.7105, 0.4306], ["Ge", 0.5159, 0.0149, 0.419], ["Ge", 0.7261, 0.2126, 0.4201], ["Ge", 0.4879, 0.4717, 0.4215], ["Ge", 0.7656, 0.7822, 0.4352], ["Ge", 0.1243, 0.3695, 0.3888], ["Ge", 0.38, 0.1281, 0.3788], ["Ge", 0.1387, 0.8616, 0.3867], ["Ge", 0.3783, 0.6148, 0.3816], ["Ge", 0.6267, 0.3641, 0.3804], ["Ge", 0.8763, 0.113, 0.3805], ["Ge", 0.6305, 0.8691, 0.3834], ["Ge", 0.8734, 0.6272, 0.3912], ["Ge", 0.0004, 0.2501, 0.3428], ["Ge", 0.2493, 0.9968, 0.342], ["Ge", 0.9999, 0.747, 0.3438], ["Ge", 0.2445, 0.4938, 0.3418], ["Ge", 0.5007, 0.251, 0.3374], ["Ge", 0.7485, 0.9943, 0.3392], ["Ge", 0.5001, 0.7481, 0.3417], ["Ge", 0.7535, 0.5024, 0.3439], ["Ge", 0.125, 0.125, 0.2981], ["Ge", 0.375, 0.375, 0.2981], ["Ge", 0.125, 0.625, 0.2981], ["Ge", 0.375, 0.875, 0.2981], ["Ge", 0.625, 0.125, 0.2981], ["Ge", 0.875, 0.375, 0.2981], ["Ge", 0.625, 0.625, 0.2981], ["Ge", 0.875, 0.875, 0.2981], ["Ge", 0.0, 0.0, 0.2555], ["Ge", 0.25, 0.25, 0.2555], ["Ge", 0.0, 0.5, 0.2555], ["Ge", 0.25, 0.75, 0.2555], ["Ge", 0.5, 0.0, 0.2555], ["Ge", 0.75, 0.25, 0.2555], ["Ge", 0.5, 0.5, 0.2555], ["Ge", 0.75, 0.75, 0.2555], ["Ge", 0.125, 0.375, 0.2129], ["Ge", 0.375, 0.125, 0.2129], ["Ge", 0.125, 0.875, 0.2129], ["Ge", 0.375, 0.625, 0.2129], ["Ge", 0.625, 0.375, 0.2129], ["Ge", 0.875, 0.125, 0.2129], ["Ge", 0.625, 0.875, 0.2129], ["Ge", 0.875, 0.625, 0.2129], ["Ge", 0.0, 0.25, 0.1703], ["Ge", 0.25, 0.0, 0.1703], ["Ge", 0.0, 0.75, 0.1703], ["Ge", 0.25, 0.5, 0.1703], ["Ge", 0.5, 0.25, 0.1703], ["Ge", 0.75, 0.0, 0.1703], ["Ge", 0.5, 0.75, 0.1703], ["Ge", 0.75, 0.5, 0.1703], ["Ge", 0.125, 0.125, 0.1277], ["Ge", 0.375, 0.375, 0.1277], ["Ge", 0.125, 0.625, 0.1277], ["Ge", 0.375, 0.875, 0.1277], ["Ge", 0.625, 0.125, 0.1277], ["Ge", 0.875, 0.375, 0.1277], ["Ge", 0.625, 0.625, 0.1277], ["Ge", 0.875, 0.875, 0.1277], ["Ge", 0.0005, 0.003, 0.0826], ["Ge", 0.2517, 0.2537, 0.0831], ["Ge", 0.0059, 0.4991, 0.0821], ["Ge", 0.2492, 0.7534, 0.0824], ["Ge", 0.5019, 0.0021, 0.0831], ["Ge", 0.7534, 0.249, 0.0828], ["Ge", 0.4955, 0.5057, 0.0873], ["Ge", 0.7547, 0.7495, 0.0856], ["Ge", 0.1362, 0.3813, 0.0366], ["Ge", 0.3847, 0.1364, 0.0403], ["Ge", 0.1303, 0.884, 0.0383], ["Ge", 0.3854, 0.6333, 0.0419], ["Ge", 0.6245, 0.3874, 0.0472], ["Ge", 0.8851, 0.1328, 0.0365], ["Ge", 0.636, 0.8783, 0.0436], ["Ge", 0.8931, 0.6425, 0.0418], ["Ge", 0.0413, 0.2325, 0.9912], ["Ge", 0.252, 0.0229, 0.9975], ["Ge", 0.9871, 0.7868, 0.9918], ["Ge", 0.2831, 0.5017, 0.9957], ["Ge", 0.4908, 0.2904, 0.9994], ["Ge", 0.7669, 0.9863, 0.9983], ["Ge", 0.5334, 0.7389, 0.9996], ["Ge", 0.7459, 0.5253, 0.0095], ["O", 0.0573, 0.0295, 0.4662], ["O", 0.85, 0.8909, 0.6972], ["O", 0.7273, 0.4461, 0.5265], ["O", 0.6122, 0.0942, 0.7463], ["O", 0.7339, 0.0405, 0.8825], ["Ga", 0.1586, 0.6625, 0.9198], ["O", 0.5157, 0.6631, 0.873], ["O", 0.7524, 0.7555, 0.9077], ["O", 0.6461, 0.8591, 0.8363], ["O", 0.1477, 0.1231, 0.976], ["Ga", 0.1797, 0.447, 0.6821], ["O", 0.9344, 0.4989, 0.5866], ["O", 0.8877, 0.8766, 0.4439], ["Ga", 0.4181, 0.604, 0.6735], ["Ga", 0.4992, 0.7944, 0.8429], ["O", 0.4206, 0.2594, 0.708], ["O", 0.9965, 0.8397, 0.6359], ["O", 0.6266, 0.1071, 0.4416], ["O", 0.2637, 0.8742, 0.7834], ["Ga", 0.7157, 0.2058, 0.7672], ["O", 0.8975, 0.4167, 0.8692], ["Ga", 0.5495, 0.1353, 0.5337], ["O", 0.0557, 0.275, 0.6066], ["O", 0.1079, 0.1767, 0.7485], ["Ga", 0.7241, 0.7255, 0.6092], ["Ga", 0.3524, 0.6395, 0.522], ["O", 0.3823, 0.3885, 0.9794], ["O", 0.7082, 0.788, 0.4845], ["O", 0.4435, 0.4559, 0.6341], ["Ga", 0.7232, 0.9062, 0.5219], ["Ga", 0.1182, 0.6309, 0.8353], ["Ga", 0.2581, 0.0989, 0.5151], ["O", 0.6656, 0.5792, 0.592], ["Ga", 0.566, 0.4256, 0.509], ["Ga", 0.9798, 0.6407, 0.6582], ["O", 0.6387, 0.4283, 0.8356], ["Ga", 0.8035, 0.3984, 0.8267], ["O", 0.6497, 0.6324, 0.9856], ["O", 0.5562, 0.5215, 0.4654], ["O", 0.3751, 0.3795, 0.4414], ["O", 0.3104, 0.0881, 0.7402], ["Ga", 0.5298, 0.8581, 0.6865], ["O", 0.2566, 0.5878, 0.6675], ["Ga", 0.8179, 0.1493, 0.565], ["Ga", 0.4072, 0.2401, 0.864], ["Ga", 0.4302, 0.884, 0.5025], ["Ga", 0.503, 0.5466, 0.5939], ["O", 0.4921, 0.5203, 0.711], ["Ga", 0.8698, 0.6047, 0.7582], ["O", 0.5087, 0.7678, 0.9491], ["O", 0.1826, 0.752, 0.8672], ["O", 0.4533, 0.5183, 0.5418], ["Ga", 0.7498, 0.0055, 0.7212], ["O", 0.6439, 0.352, 0.7574], ["Ga", 0.2315, 0.8987, 0.8445], ["O", 0.5709, 0.9738, 0.5194], ["O", 0.8255, 0.6671, 0.6479], ["O", 0.3871, 0.1391, 0.5478], ["O", 0.3438, 0.959, 0.9611], ["O", 0.493, 0.0108, 0.6787], ["O", 0.3911, 0.8965, 0.8639], ["O", 0.8003, 0.4354, 0.9711], ["O", 0.7544, 0.2573, 0.9098], ["Ga", 0.6879, 0.3823, 0.9371], ["O", 0.8979, 0.9287, 0.8434], ["O", 0.567, 0.2693, 0.5065], ["O", 0.8669, 0.4643, 0.7819], ["Ga", 0.3688, 0.1023, 0.6018], ["O", 0.128, 0.538, 0.8844], ["Ga", 0.642, 0.4706, 0.7178], ["Ga", 0.6208, 0.6777, 0.9221], ["Ga", 0.5303, 0.3711, 0.7971], ["O", 0.7806, 0.8375, 0.5737], ["O", 0.4383, 0.4995, 0.7946], ["Ga", 0.0641, 0.2866, 0.5514], ["Ga", 0.1195, 0.1612, 0.6392], ["O", 0.0412, 0.9093, 0.7508], ["O", 0.3989, 0.4067, 0.876], ["O", 0.2233, 0.0695, 0.6147], ["O", 0.2338, 0.4066, 0.7332], ["Ga", 0.9269, 0.9115, 0.5938], ["O", 0.0435, 0.7389, 0.9461], ["Ga", 0.1964, 0.7356, 0.6455], ["Ga", 0.8467, 0.0912, 0.8457], ["O", 0.9597, 0.4756, 0.48], ["O", 0.6469, 0.3543, 0.6764], ["O", 0.0886, 0.6505, 0.6142], ["Ga", 0.7647, 0.2495, 0.6625], ["Ga", 0.0919, 0.5542, 0.5687], ["Ga", 0.4878, 0.3257, 0.6628], ["O", 0.11, 0.1366, 0.5355], ["Ga", 0.3703, 0.9982, 0.9093], ["O", 0.7157, 0.0952, 0.663], ["O", 0.7414, 0.5998, 0.7199], ["O", 0.8337, 0.03, 0.5216], ["O", 0.7977, 0.3291, 0.6117], ["Ga", 0.5908, 0.0716, 0.6294], ["O", 0.0127, 0.2954, 0.9448], ["Ga", 0.1331, 0.1294, 0.8637], ["Ga", 0.9985, 0.0235, 0.5163], ["O", 0.6423, 0.7973, 0.6511], ["Ga", 0.0115, 0.9117, 0.686], ["O", 0.4672, 0.2334, 0.8139], ["O", 0.144, 0.4227, 0.545], ["Ga", 0.2517, 0.2394, 0.7236], ["Ga", 0.9808, 0.1837, 0.7149], ["Ga", 0.8468, 0.3724, 0.4966], ["Ga", 0.2355, 0.4261, 0.8651], ["Ga", 0.9189, 0.8675, 0.7909], ["Ga", 0.7776, 0.4623, 0.5786], ["Ga", 0.9547, 0.3791, 0.6305], ["O", 0.1915, 0.2809, 0.6721], ["O", 0.8127, 0.2783, 0.456], ["O", 0.8107, 0.7418, 0.7814], ["O", 0.0362, 0.7101, 0.796], ["O", 0.2, 0.6679, 0.5428], ["O", 0.9028, 0.2706, 0.5372], ["Ga", 0.3679, 0.7726, 0.7567], ["Ga", 0.5297, 0.504, 0.8681], ["Ga", 0.1093, 0.7423, 0.7447], ["O", 0.8775, 0.8913, 0.977], ["Ga", 0.2964, 0.5059, 0.7714], ["O", 0.1367, 0.6146, 0.4484], ["Ga", 0.7621, 0.8781, 0.8752], ["O", 0.4799, 0.9703, 0.6024], ["Ga", 0.4668, 0.1082, 0.7229], ["O", 0.1416, 0.0262, 0.8199], ["O", 0.445, 0.7677, 0.5432], ["O", 0.4099, 0.7621, 0.701], ["Ga", 0.6717, 0.837, 0.782], ["O", 0.4194, 0.9505, 0.4534], ["O", 0.2611, 0.586, 0.9525], ["O", 0.2623, 0.826, 0.6048], ["O", 0.1507, 0.8119, 0.6922], ["O", 0.033, 0.8901, 0.5491], ["O", 0.4739, 0.1261, 0.8986], ["O", 0.1976, 0.4971, 0.8157], ["O", 0.4521, 0.6803, 0.6219], ["O", 0.6658, 0.0327, 0.9625], ["O", 0.9801, 0.6643, 0.7173], ["O", 0.2776, 0.9343, 0.5233], ["O", 0.2353, 0.2591, 0.8645], ["Ga", 0.9167, 0.2938, 0.902], ["O", 0.2533, 0.6555, 0.7535], ["O", 0.0386, 0.0722, 0.6778], ["O", 0.3427, 0.7258, 0.4748], ["Ga", 0.1753, 0.0171, 0.7657], ["O", 0.4811, 0.1985, 0.6267], ["O", 0.0298, 0.4836, 0.6654], ["Ga", 0.1834, 0.8322, 0.5547], ["O", 0.2181, 0.015, 0.8897], ["O", 0.9163, 0.2877, 0.6772], ["Ga", 0.7581, 0.751, 0.6933], ["O", 0.5022, 0.7771, 0.7868], ["O", 0.6141, 0.5097, 0.9159], ["O", 0.8292, 0.1536, 0.7307], ["O", 0.9764, 0.1653, 0.8707], ["O", 0.2639, 0.1863, 0.4709], ["Ga", 0.6447, 0.1316, 0.9202], ["O", 0.9172, 0.0701, 0.5978], ["O", 0.6475, 0.8517, 0.7253], ["O", 0.5781, 0.268, 0.9554], ["O", 0.6597, 0.1273, 0.577], ["O", 0.7858, 0.9658, 0.7761], ["Ga", 0.4235, 0.8212, 0.5954], ["O", 0.7894, 0.2216, 0.8157]]}, "structure_after_r2scan": {"lattice_angstrom": [[11.361, 0.0, 0.0], [0.0, 11.361, 0.0], [0.0, 0.0, 33.35]], "sites_fractional": [["Ge", 0.9874, 0.9771, 0.4219], ["Ge", 0.2788, 0.2618, 0.4266], ["Ge", 0.0148, 0.5129, 0.4324], ["Ge", 0.2418, 0.7063, 0.429], ["Ge", 0.5122, 0.0133, 0.4184], ["Ge", 0.7226, 0.2084, 0.4211], ["Ge", 0.4857, 0.4693, 0.4212], ["Ge", 0.7649, 0.7837, 0.4344], ["Ge", 0.1221, 0.3685, 0.3888], ["Ge", 0.3768, 0.1288, 0.3798], ["Ge", 0.1355, 0.8631, 0.387], ["Ge", 0.3775, 0.6142, 0.382], ["Ge", 0.6265, 0.3625, 0.3813], ["Ge", 0.8738, 0.1142, 0.3807], ["Ge", 0.6285, 0.869, 0.3836], ["Ge", 0.8717, 0.6269, 0.3914], ["Ge", 0.9992, 0.2494, 0.3419], ["Ge", 0.2488, 0.9966, 0.3416], ["Ge", 0.9985, 0.7466, 0.3435], ["Ge", 0.2437, 0.4928, 0.3415], ["Ge", 0.4996, 0.25, 0.3376], ["Ge", 0.7474, 0.9939, 0.339], ["Ge", 0.4994, 0.7476, 0.3411], ["Ge", 0.7521, 0.5013, 0.3433], ["Ge", 0.125, 0.125, 0.2981], ["Ge", 0.375, 0.375, 0.2981], ["Ge", 0.125, 0.625, 0.2981], ["Ge", 0.375, 0.875, 0.2981], ["Ge", 0.625, 0.125, 0.2981], ["Ge", 0.875, 0.375, 0.2981], ["Ge", 0.625, 0.625, 0.2981], ["Ge", 0.875, 0.875, 0.2981], ["Ge", 0.0, 0.0, 0.2555], ["Ge", 0.25, 0.25, 0.2555], ["Ge", 0.0, 0.5, 0.2555], ["Ge", 0.25, 0.75, 0.2555], ["Ge", 0.5, 0.0, 0.2555], ["Ge", 0.75, 0.25, 0.2555], ["Ge", 0.5, 0.5, 0.2555], ["Ge", 0.75, 0.75, 0.2555], ["Ge", 0.125, 0.375, 0.2129], ["Ge", 0.375, 0.125, 0.2129], ["Ge", 0.125, 0.875, 0.2129], ["Ge", 0.375, 0.625, 0.2129], ["Ge", 0.625, 0.375, 0.2129], ["Ge", 0.875, 0.125, 0.2129], ["Ge", 0.625, 0.875, 0.2129], ["Ge", 0.875, 0.625, 0.2129], ["Ge", 0.0, 0.25, 0.1703], ["Ge", 0.25, 0.0, 0.1703], ["Ge", 0.0, 0.75, 0.1703], ["Ge", 0.25, 0.5, 0.1703], ["Ge", 0.5, 0.25, 0.1703], ["Ge", 0.75, 0.0, 0.1703], ["Ge", 0.5, 0.75, 0.1703], ["Ge", 0.75, 0.5, 0.1703], ["Ge", 0.125, 0.125, 0.1277], ["Ge", 0.375, 0.375, 0.1277], ["Ge", 0.125, 0.625, 0.1277], ["Ge", 0.375, 0.875, 0.1277], ["Ge", 0.625, 0.125, 0.1277], ["Ge", 0.875, 0.375, 0.1277], ["Ge", 0.625, 0.625, 0.1277], ["Ge", 0.875, 0.875, 0.1277], ["Ge", 0.9976, 0.0038, 0.0835], ["Ge", 0.2487, 0.2548, 0.0842], ["Ge", 0.0015, 0.5006, 0.0832], ["Ge", 0.2467, 0.7534, 0.0836], ["Ge", 0.4997, 0.002, 0.0846], ["Ge", 0.7513, 0.2504, 0.0837], ["Ge", 0.4947, 0.5057, 0.0873], ["Ge", 0.7504, 0.7498, 0.0861], ["Ge", 0.1268, 0.3787, 0.0382], ["Ge", 0.3791, 0.1331, 0.0422], ["Ge", 0.1225, 0.8802, 0.0398], ["Ge", 0.378, 0.631, 0.0424], ["Ge", 0.6206, 0.384, 0.0466], ["Ge", 0.8773, 0.1303, 0.0377], ["Ge", 0.6266, 0.8747, 0.0441], ["Ge", 0.8814, 0.6359, 0.042], ["Ge", 0.0304, 0.2301, 0.994], ["Ge", 0.2409, 0.0229, 0.0017], ["Ge", 0.9739, 0.7829, 0.9958], ["Ge", 0.2733, 0.4944, 0.9992], ["Ge", 0.481, 0.2858, 0.0017], ["Ge", 0.759, 0.9834, 0.0012], ["Ge", 0.5226, 0.736, 0.0002], ["Ge", 0.7347, 0.5226, 0.0072], ["O", 0.049, 0.0365, 0.466], ["O", 0.8205, 0.8777, 0.6982], ["O", 0.7185, 0.4388, 0.5272], ["O", 0.5843, 0.0873, 0.7443], ["O", 0.7017, 0.034, 0.8841], ["Ga", 0.13, 0.6386, 0.9249], ["O", 0.4819, 0.6557, 0.8722], ["O", 0.7224, 0.7466, 0.905], ["O", 0.6076, 0.8552, 0.8363], ["O", 0.14, 0.1247, 0.9796], ["Ga", 0.1576, 0.4198, 0.6889], ["O", 0.9198, 0.4865, 0.5915], ["O", 0.8828, 0.8821, 0.4452], ["Ga", 0.3874, 0.5781, 0.6713], ["Ga", 0.4615, 0.7886, 0.8432], ["O", 0.3916, 0.242, 0.707], ["O", 0.9884, 0.8664, 0.632], ["O", 0.62, 0.1055, 0.4423], ["O", 0.2144, 0.8452, 0.7671], ["Ga", 0.691, 0.1906, 0.7677], ["O", 0.8745, 0.4082, 0.8705], ["Ga", 0.5311, 0.1258, 0.536], ["O", 0.0477, 0.2666, 0.61], ["O", 0.0799, 0.1529, 0.7554], ["Ga", 0.7219, 0.7146, 0.611], ["Ga", 0.3371, 0.6326, 0.5218], ["O", 0.3724, 0.3827, 0.9825], ["O", 0.703, 0.7872, 0.4837], ["O", 0.4345, 0.4407, 0.6313], ["Ga", 0.7096, 0.9035, 0.5214], ["Ga", 0.0833, 0.6056, 0.8399], ["Ga", 0.2418, 0.0949, 0.5122], ["O", 0.6572, 0.5686, 0.5947], ["Ga", 0.5557, 0.4202, 0.5088], ["Ga", 0.9749, 0.6188, 0.6675], ["O", 0.6119, 0.4124, 0.8381], ["Ga", 0.7759, 0.3863, 0.8291], ["O", 0.6359, 0.6292, 0.9844], ["O", 0.5555, 0.516, 0.4656], ["O", 0.3724, 0.3798, 0.4421], ["O", 0.2891, 0.0734, 0.7462], ["Ga", 0.5068, 0.8345, 0.6846], ["O", 0.2341, 0.5428, 0.6697], ["Ga", 0.7994, 0.1584, 0.5693], ["Ga", 0.3838, 0.2288, 0.8651], ["Ga", 0.4157, 0.8757, 0.5002], ["Ga", 0.4918, 0.5399, 0.5936], ["O", 0.4739, 0.4932, 0.7076], ["Ga", 0.8542, 0.6, 0.765], ["O", 0.4879, 0.7623, 0.9499], ["O", 0.1468, 0.7296, 0.8724], ["O", 0.4419, 0.515, 0.5411], ["Ga", 0.7162, 0.9954, 0.7196], ["O", 0.6229, 0.3394, 0.7586], ["Ga", 0.1877, 0.8817, 0.8603], ["O", 0.5561, 0.9665, 0.5201], ["O", 0.8268, 0.6683, 0.6512], ["O", 0.3668, 0.1249, 0.5491], ["O", 0.3322, 0.9588, 0.9648], ["O", 0.469, 0.9885, 0.6798], ["O", 0.3528, 0.8857, 0.8676], ["O", 0.7815, 0.4364, 0.9665], ["O", 0.735, 0.2504, 0.9101], ["Ga", 0.6646, 0.3792, 0.9351], ["O", 0.863, 0.9277, 0.8432], ["O", 0.5503, 0.2648, 0.5124], ["O", 0.8374, 0.4561, 0.7852], ["Ga", 0.3455, 0.0903, 0.603], ["O", 0.0964, 0.5152, 0.8895], ["Ga", 0.6258, 0.4566, 0.7182], ["Ga", 0.5926, 0.6685, 0.9214], ["Ga", 0.5095, 0.3563, 0.7977], ["O", 0.7669, 0.8309, 0.5747], ["O", 0.417, 0.4864, 0.7988], ["Ga", 0.0544, 0.2808, 0.5545], ["Ga", 0.0914, 0.1436, 0.6426], ["O", 0.0007, 0.8989, 0.7548], ["O", 0.3719, 0.3929, 0.8788], ["O", 0.2073, 0.0558, 0.6233], ["O", 0.2077, 0.3798, 0.7418], ["Ga", 0.906, 0.9195, 0.589], ["O", 0.0241, 0.7273, 0.95], ["Ga", 0.1323, 0.7887, 0.636], ["Ga", 0.8171, 0.0899, 0.8497], ["O", 0.9519, 0.4697, 0.4787], ["O", 0.6309, 0.3363, 0.6776], ["O", 0.0691, 0.6453, 0.6197], ["Ga", 0.7449, 0.2303, 0.663], ["Ga", 0.0804, 0.55, 0.5745], ["Ga", 0.4686, 0.3167, 0.6647], ["O", 0.0978, 0.1316, 0.5372], ["Ga", 0.3452, 0.9938, 0.9127], ["O", 0.6914, 0.0769, 0.6643], ["O", 0.7236, 0.5865, 0.7224], ["O", 0.8202, 0.0273, 0.5263], ["O", 0.7806, 0.3078, 0.6108], ["Ga", 0.5673, 0.058, 0.6296], ["O", 0.9982, 0.2872, 0.9465], ["Ga", 0.107, 0.1146, 0.8669], ["Ga", 0.981, 0.028, 0.5143], ["O", 0.6251, 0.7735, 0.6516], ["Ga", 0.9778, 0.9014, 0.6892], ["O", 0.44, 0.222, 0.8146], ["O", 0.1319, 0.4193, 0.5507], ["Ga", 0.2266, 0.2187, 0.7304], ["Ga", 0.96, 0.1714, 0.7184], ["Ga", 0.8408, 0.3682, 0.4968], ["Ga", 0.2088, 0.4077, 0.8702], ["Ga", 0.8752, 0.8722, 0.7902], ["Ga", 0.7656, 0.4497, 0.5794], ["Ga", 0.9388, 0.3642, 0.6331], ["O", 0.1496, 0.2551, 0.6817], ["O", 0.8, 0.2579, 0.4622], ["O", 0.7797, 0.7372, 0.7839], ["O", 0.0059, 0.6775, 0.7991], ["O", 0.1821, 0.661, 0.543], ["O", 0.8939, 0.2694, 0.5393], ["Ga", 0.3399, 0.7496, 0.7522], ["Ga", 0.4964, 0.4966, 0.8663], ["Ga", 0.0899, 0.7332, 0.7509], ["O", 0.867, 0.8873, 0.9793], ["Ga", 0.2716, 0.4872, 0.7765], ["O", 0.1302, 0.6116, 0.4484], ["Ga", 0.7269, 0.8728, 0.8743], ["O", 0.4569, 0.957, 0.6035], ["Ga", 0.4374, 0.0913, 0.7218], ["O", 0.1291, 0.9992, 0.8252], ["O", 0.4254, 0.763, 0.5425], ["O", 0.3892, 0.7351, 0.699], ["Ga", 0.6343, 0.8274, 0.782], ["O", 0.4124, 0.9508, 0.4528], ["O", 0.243, 0.5684, 0.9541], ["O", 0.2373, 0.8313, 0.5979], ["O", 0.1072, 0.794, 0.6907], ["O", 0.0153, 0.8903, 0.5458], ["O", 0.4483, 0.1168, 0.8999], ["O", 0.1765, 0.4812, 0.8215], ["O", 0.4259, 0.6677, 0.6207], ["O", 0.6555, 0.0309, 0.9659], ["O", 0.9626, 0.6499, 0.7237], ["O", 0.2593, 0.9294, 0.5171], ["O", 0.2109, 0.2409, 0.8667], ["Ga", 0.8973, 0.2903, 0.9052], ["O", 0.2299, 0.6296, 0.755], ["O", 0.0147, 0.0577, 0.6827], ["O", 0.3312, 0.721, 0.4748], ["Ga", 0.1463, 0.9975, 0.7688], ["O", 0.4593, 0.1843, 0.6289], ["O", 0.0069, 0.462, 0.6716], ["Ga", 0.1651, 0.8278, 0.5465], ["O", 0.1814, 0.0035, 0.8993], ["O", 0.8945, 0.2686, 0.6779], ["Ga", 0.7359, 0.733, 0.6953], ["O", 0.4627, 0.7741, 0.7869], ["O", 0.5837, 0.5028, 0.9145], ["O", 0.806, 0.1398, 0.732], ["O", 0.952, 0.1569, 0.8729], ["O", 0.25, 0.1996, 0.473], ["Ga", 0.6247, 0.1269, 0.9238], ["O", 0.8975, 0.0745, 0.6015], ["O", 0.6188, 0.8334, 0.7254], ["O", 0.5594, 0.2622, 0.9552], ["O", 0.6415, 0.1158, 0.5792], ["O", 0.742, 0.9597, 0.7755], ["Ga", 0.3994, 0.8089, 0.5948], ["O", 0.7621, 0.2122, 0.8168]]}, "definitions": "The barrier for holes is the channel's valence edge less the insulator's, and that for electrons is the insulator's conduction edge less the channel's. By our own rule, the glass's valence edge passes over one filled level for every 20 anions, which in oxides usually puts it 0.2 to 0.7 eV under the highest, and with nitrogen can put it further. Its conduction edge passes over up to as many empty levels that are spread over fewer than ten atoms.", "run_times": ["r²SCAN and HSE06 on the channel's crystal in our DFT code (8 atoms): 44 s on 16 vCPUs (Intel Xeon).", "melt, quench and vibrations of the glass with PET-MAD, 6 runs (125 atoms): 2,142 to 2,286 s each on 4 vCPUs (AMD EPYC).", "r²SCAN relaxation of the glass in our DFT code, 6 runs (125 atoms): 135 to 645 s each on 16 vCPUs (AMD EPYC, Intel Xeon).", "levels of the glass in our DFT code, once with HSE06 and twice with dielectric-dependent PBE0, 6 runs (125 atoms): 434 to 827 s each on 16 vCPUs (AMD EPYC).", "melt and quench of the insulator on the channel with PET-MAD, 10 runs (254 atoms): 618 to 1,882 s each on 16 vCPUs (AMD EPYC, Intel Xeon).", "r²SCAN relaxation of the stack in our DFT code, 10 runs (254 atoms): 312 to 613 s each on 16 vCPUs (AMD EPYC, Intel Xeon)."]}